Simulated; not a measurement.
{"material": "amorphous Hf₀.₆Y₀.₄O₁.₈ on SiGe₃", "family": "amorphous insulators on silicon, germanium and other cubic channels", "design": {"channel": "SiGe3", "host": "Hf", "guest": "Y", "share": 0.4, "nitrogen": 0}, "what": "one periodic stack of amorphous Hf₀.₆Y₀.₄O₁.₈ and SiGe₃(001), with two interfaces", "formula": "Hf24Y16Ge64O88Si24", "method": "A stack is periodic, with two abrupt interfaces on SiGe₃(001), and has no native oxide, interlayer, hydrogen or fixed charge. The insulator has just enough extra anions to take the electrons of the faces' cut bonds. The channel is an unstrained, ordered cell of eight atoms, and not a random alloy. The insulator was melted and quenched between the faces by the learned potential PET-MAD, with every mass set to 25 u, under restraints that keep the channel whole, its back bonds free of anions, the anions apart and the film unpolarised. Then r²SCAN relaxed it for up to about eight steps at one k-point, with the channel's inner planes held, and lined up the two sides by the potentials at their atoms. The insulator's edges are medians over 6 cells of the glass alone, which PET-MAD quenched and r²SCAN relaxed. They are from PBE0 with 1/ε∞ of exact exchange, in one snapshot of PET-MAD's zero-point and 300 K vibrations. The channel's edges are HSE06's at r²SCAN's lattice, with the valence edge raised as spin–orbit coupling raises r²SCAN's. The code is our DFT code, but for the channel's lattice and spin–orbit shift and the glass's ε∞, which are VASP's.", "check_against_measurements": {"summary": "This method failed its check, against internal photoemission from one group on 12 channels and photoemission from seven groups on silicon. Between channels, a change in the insulator's conduction edge over the channel's valence edge was 0.68 eV off (root mean square), where 0.5 was allowed and predicting no change gives 0.70. A change of insulator was 0.69 eV off for electrons, against 0.64, and 0.87 for holes, against 0.92. Without silica, both were about twice as far off as predicting no change. Against internal photoemission, the conduction edges of insulators other than silica lay 0.5 eV too low on silicon, on average, and 0.5 eV too high on germanium. Barriers for holes were 0.7 eV too high on average, and Al₂O₃'s and HfO₂'s on silicon 0.9 to 2.3 eV too high. Nine of the alloy channels weren't compared, SiGe among them. The channel's gap, which the barrier for electrons subtracts, is unchecked, as are the density, the permittivity and the bonds.", "properties": {}}, "caveats": ["The potential feels no long-range field, and it sets where the ions near the interface end up, and so the interface's dipole. Melting eight pairs again in r²SCAN moved their mean barriers by up to 0.7 eV, and the standard errors leave that out.", "A stack has a gap if r²SCAN gives it over 0.3 eV at its one k-point. The others are averaged in, and the mean is unsound if they are the majority.", "By our own rule, a cell is partly crystallised if its cations' strongest Bragg peak is over half a perfect crystal's. Glassy ones have 0.15 to 0.4 of it, and some lie between.", "The hybrid's gaps of these glasses can miss those of real films by about 2 eV either way. Silica's is 9.9 eV against a measured 8.9 (Afanas'ev and Stesmans, 2000)."], "this_stack": {"electron_barrier_ev": 2.421, "hole_barrier_ev": 2.985, "r2scan_gap_at_one_k_point_ev": 1.176}, "mean_of_all_stacks": {"electron_barrier_ev": 2.504, "hole_barrier_ev": 2.902, "percent_with_a_gap": 90.0}, "partly_crystallised": false, "strongest_bragg_peak_of_the_cations": 0.203, "mean_atom_of_the_channel_faces": {"bonds_to_insulator_anions": 2.0, "bonds_to_insulator_cations": 0.0, "bonds_along_the_face": 0.0, "share_with_under_four_bonds": 0.0}, "largest_force_left_ev_angstrom": 0.348, "quench_ps": 13.8, "structure_from_learned_potential": {"lattice_angstrom": [[11.229, 0.0, 0.0], [0.0, 11.229, 0.0], [0.0, 0.0, 30.903]], "sites_fractional": [["Ge", 0.0219, 0.0186, 0.4499], ["Ge", 0.2299, 0.2363, 0.4624], ["Ge", 0.0263, 0.5119, 0.4613], ["Ge", 0.2264, 0.7452, 0.4581], ["Ge", 0.5309, 0.9973, 0.4502], ["Ge", 0.7172, 0.2389, 0.4505], ["Ge", 0.5137, 0.5187, 0.4481], ["Ge", 0.7319, 0.7436, 0.4449], ["Ge", 0.3745, 0.1231, 0.4151], ["Ge", 0.3701, 0.6363, 0.4089], ["Ge", 0.8734, 0.1336, 0.4091], ["Ge", 0.8836, 0.6173, 0.4117], ["Si", 0.1297, 0.3747, 0.4116], ["Si", 0.1236, 0.8736, 0.4064], ["Si", 0.6199, 0.3782, 0.4037], ["Si", 0.6322, 0.8791, 0.3978], ["Si", 0.253, 0.9992, 0.3658], ["Si", 0.2493, 0.5004, 0.3658], ["Si", 0.759, 0.0064, 0.3614], ["Si", 0.7537, 0.4989, 0.3643], ["Ge", 0.0036, 0.2564, 0.3646], ["Ge", 0.9982, 0.7489, 0.3636], ["Ge", 0.4932, 0.2475, 0.3641], ["Ge", 0.4979, 0.7522, 0.3613], ["Ge", 0.1264, 0.1236, 0.3179], ["Ge", 0.3736, 0.3764, 0.3179], ["Ge", 0.1264, 0.6236, 0.3179], ["Ge", 0.3736, 0.8764, 0.3179], ["Ge", 0.6264, 0.1236, 0.3179], ["Ge", 0.8736, 0.3764, 0.3179], ["Ge", 0.6264, 0.6236, 0.3179], ["Ge", 0.8736, 0.8764, 0.3179], ["Ge", 0.0014, 0.9986, 0.2715], ["Ge", 0.2486, 0.2514, 0.2715], ["Ge", 0.0014, 0.4986, 0.2715], ["Ge", 0.2486, 0.7514, 0.2715], ["Ge", 0.5014, 0.9986, 0.2715], ["Ge", 0.7486, 0.2514, 0.2715], ["Ge", 0.5014, 0.4986, 0.2715], ["Ge", 0.7486, 0.7514, 0.2715], ["Ge", 0.3736, 0.1236, 0.2261], ["Ge", 0.3736, 0.6236, 0.2261], ["Ge", 0.8736, 0.1236, 0.2261], ["Ge", 0.8736, 0.6236, 0.2261], ["Si", 0.1264, 0.3764, 0.2261], ["Si", 0.1264, 0.8764, 0.2261], ["Si", 0.6264, 0.3764, 0.2261], ["Si", 0.6264, 0.8764, 0.2261], ["Si", 0.2486, 0.9986, 0.1817], ["Si", 0.2486, 0.4986, 0.1817], ["Si", 0.7486, 0.9986, 0.1817], ["Si", 0.7486, 0.4986, 0.1817], ["Ge", 0.0014, 0.2514, 0.1817], ["Ge", 0.0014, 0.7514, 0.1817], ["Ge", 0.5014, 0.2514, 0.1817], ["Ge", 0.5014, 0.7514, 0.1817], ["Ge", 0.1264, 0.1236, 0.1363], ["Ge", 0.3736, 0.3764, 0.1363], ["Ge", 0.1264, 0.6236, 0.1363], ["Ge", 0.3736, 0.8764, 0.1363], ["Ge", 0.6264, 0.1236, 0.1363], ["Ge", 0.8736, 0.3764, 0.1363], ["Ge", 0.6264, 0.6236, 0.1363], ["Ge", 0.8736, 0.8764, 0.1363], ["Ge", 0.0103, 0.9941, 0.0884], ["Ge", 0.2572, 0.2437, 0.0884], ["Ge", 0.0102, 0.4963, 0.0879], ["Ge", 0.2504, 0.7464, 0.0868], ["Ge", 0.5091, 0.9942, 0.0885], ["Ge", 0.753, 0.2443, 0.0891], ["Ge", 0.4975, 0.5038, 0.0893], ["Ge", 0.757, 0.7399, 0.0903], ["Ge", 0.3823, 0.1152, 0.0412], ["Ge", 0.3695, 0.6151, 0.0381], ["Ge", 0.8774, 0.109, 0.043], ["Ge", 0.886, 0.6232, 0.0417], ["Si", 0.1454, 0.3757, 0.0428], ["Si", 0.1422, 0.8814, 0.0399], ["Si", 0.6318, 0.3836, 0.0489], ["Si", 0.6348, 0.8601, 0.0459], ["Si", 0.2872, 0.9777, 0.9913], ["Si", 0.2812, 0.462, 0.989], ["Si", 0.7829, 0.9483, 0.0028], ["Si", 0.7722, 0.4767, 0.0035], ["Ge", 0.9979, 0.2608, 0.0045], ["Ge", 0.0055, 0.7637, 0.9956], ["Ge", 0.5, 0.272, 0.0034], ["Ge", 0.4896, 0.7604, 0.9975], ["Y", 0.5353, 0.7326, 0.6892], ["O", 0.2782, 0.6499, 0.8609], ["O", 0.6257, 0.3714, 0.5871], ["Hf", 0.8615, 0.3783, 0.9239], ["O", 0.9944, 0.0155, 0.6413], ["O", 0.7796, 0.8917, 0.5805], ["O", 0.6886, 0.7505, 0.6432], ["O", 0.5063, 0.8957, 0.4915], ["O", 0.4246, 0.7654, 0.7497], ["Y", 0.2708, 0.2192, 0.6059], ["O", 0.5871, 0.3735, 0.7756], ["O", 0.8168, 0.2572, 0.6235], ["Y", 0.959, 0.458, 0.8273], ["Y", 0.199, 0.3481, 0.7217], ["Y", 0.6289, 0.5408, 0.6165], ["Hf", 0.0944, 0.8528, 0.6403], ["O", 0.3099, 0.2242, 0.8844], ["O", 0.4213, 0.6669, 0.5336], ["O", 0.3974, 0.079, 0.8171], ["Hf", 0.2644, 0.536, 0.6393], ["Hf", 0.0968, 0.8311, 0.8215], ["O", 0.5754, 0.2508, 0.9525], ["Y", 0.2906, 0.4939, 0.5304], ["O", 0.3387, 0.4561, 0.7669], ["O", 0.9782, 0.7285, 0.6542], ["O", 0.1653, 0.9114, 0.8687], ["O", 0.2324, 0.8323, 0.5063], ["O", 0.1353, 0.0973, 0.571], ["O", 0.8876, 0.159, 0.547], ["O", 0.874, 0.3689, 0.9958], ["O", 0.6759, 0.9063, 0.7983], ["O", 0.2156, 0.7191, 0.6776], ["O", 0.4415, 0.4507, 0.4901], ["Hf", 0.1265, 0.608, 0.899], ["O", 0.3508, 0.9928, 0.719], ["O", 0.1397, 0.1049, 0.474], ["O", 0.3874, 0.3657, 0.9749], ["O", 0.8871, 0.8668, 0.9813], ["O", 0.614, 0.6416, 0.467], ["Hf", 0.1227, 0.9345, 0.5422], ["O", 0.7511, 0.3199, 0.4954], ["O", 0.1568, 0.6054, 0.4781], ["O", 0.5076, 0.0936, 0.8958], ["O", 0.3861, 0.8755, 0.9796], ["O", 0.1724, 0.7104, 0.7689], ["O", 0.3788, 0.2268, 0.7292], ["O", 0.2081, 0.9338, 0.7816], ["Hf", 0.5809, 0.7507, 0.5249], ["O", 0.8175, 0.2113, 0.9113], ["Y", 0.7744, 0.0123, 0.5263], ["Hf", 0.2951, 0.0943, 0.7675], ["O", 0.0188, 0.836, 0.5778], ["Hf", 0.0415, 0.0953, 0.7012], ["O", 0.9702, 0.4688, 0.5107], ["O", 0.2379, 0.8855, 0.5976], ["O", 0.2258, 0.4952, 0.9418], ["O", 0.9995, 0.4791, 0.9031], ["O", 0.6419, 0.08, 0.5765], ["Y", 0.6013, 0.0946, 0.8168], ["O", 0.2965, 0.4083, 0.5956], ["O", 0.5007, 0.9106, 0.6645], ["O", 0.0921, 0.4815, 0.7652], ["Y", 0.1437, 0.3111, 0.8955], ["Y", 0.8928, 0.1147, 0.8436], ["O", 0.0027, 0.2737, 0.8489], ["O", 0.5964, 0.2778, 0.6854], ["Hf", 0.4906, 0.0835, 0.6905], ["O", 0.5262, 0.6978, 0.9483], ["O", 0.7424, 0.8215, 0.4946], ["Hf", 0.6311, 0.2175, 0.618], ["Y", 0.0432, 0.6287, 0.7138], ["Hf", 0.2622, 0.8322, 0.7304], ["Y", 0.8423, 0.3697, 0.552], ["O", 0.6044, 0.5347, 0.6995], ["O", 0.7324, 0.031, 0.8669], ["O", 0.7891, 0.4286, 0.8671], ["O", 0.0238, 0.3278, 0.5994], ["O", 0.782, 0.1655, 0.7922], ["O", 0.6484, 0.0991, 0.4715], ["O", 0.1651, 0.4556, 0.8489], ["Hf", 0.7569, 0.5856, 0.7369], ["O", 0.6707, 0.7466, 0.7423], ["O", 0.4304, 0.642, 0.632], ["O", 0.137, 0.1718, 0.7524], ["O", 0.1242, 0.9267, 0.7004], ["O", 0.6975, 0.9988, 0.9658], ["O", 0.2508, 0.0407, 0.9476], ["Hf", 0.9326, 0.3937, 0.6523], ["O", 0.8776, 0.0101, 0.7248], ["O", 0.2481, 0.3033, 0.5126], ["O", 0.0431, 0.6646, 0.8434], ["O", 0.4472, 0.1653, 0.6306], ["Hf", 0.8235, 0.8772, 0.7632], ["O", 0.9442, 0.92, 0.8096], ["Y", 0.8527, 0.7199, 0.5985], ["O", 0.5807, 0.6252, 0.8254], ["Hf", 0.4682, 0.2862, 0.8988], ["O", 0.6671, 0.068, 0.6614], ["O", 0.2281, 0.6306, 0.5845], ["O", 0.977, 0.9529, 0.5001], ["Hf", 0.5476, 0.7827, 0.7987], ["O", 0.1076, 0.4725, 0.669], ["O", 0.4607, 0.8346, 0.8507], ["Hf", 0.6742, 0.109, 0.9187], ["Y", 0.462, 0.6534, 0.886], ["O", 0.5997, 0.2681, 0.8554], ["O", 0.8369, 0.5058, 0.6115], ["O", 0.7422, 0.4926, 0.9528], ["Hf", 0.9797, 0.1565, 0.5996], ["O", 0.6844, 0.6454, 0.5614], ["O", 0.8952, 0.7166, 0.7493], ["O", 0.9376, 0.2494, 0.6962], ["O", 0.7857, 0.501, 0.7899], ["Hf", 0.6388, 0.927, 0.6185], ["Hf", 0.2309, 0.5535, 0.8021], ["Hf", 0.6375, 0.4408, 0.8326], ["O", 0.5867, 0.0846, 0.7441], ["Hf", 0.3587, 0.7547, 0.5857], ["O", 0.5191, 0.8436, 0.578], ["Hf", 0.4894, 0.3836, 0.7235], ["Y", 0.7537, 0.1735, 0.7231], ["O", 0.0674, 0.7112, 0.9466], ["Y", 0.3379, 0.0025, 0.8823], ["O", 0.8799, 0.5122, 0.6996], ["O", 0.4938, 0.4573, 0.8782], ["O", 0.3517, 0.4357, 0.6825], ["O", 0.1591, 0.1947, 0.6633], ["O", 0.0252, 0.2675, 0.9484]]}, "structure_after_r2scan": {"lattice_angstrom": [[11.229, 0.0, 0.0], [0.0, 11.229, 0.0], [0.0, 0.0, 30.903]], "sites_fractional": [["Ge", 0.0118, 0.0206, 0.4494], ["Ge", 0.2227, 0.2312, 0.4653], ["Ge", 0.0151, 0.5119, 0.4619], ["Ge", 0.2168, 0.745, 0.4607], ["Ge", 0.531, 0.0044, 0.4499], ["Ge", 0.7172, 0.2477, 0.4478], ["Ge", 0.5059, 0.5196, 0.4506], ["Ge", 0.7221, 0.7374, 0.4443], ["Ge", 0.3703, 0.125, 0.4166], ["Ge", 0.3648, 0.6382, 0.411], ["Ge", 0.8705, 0.1371, 0.4078], ["Ge", 0.8767, 0.617, 0.4115], ["Si", 0.1253, 0.3739, 0.4142], ["Si", 0.1178, 0.8745, 0.408], ["Si", 0.6132, 0.3833, 0.4036], ["Si", 0.6274, 0.8784, 0.3986], ["Si", 0.2512, 0.9982, 0.3663], ["Si", 0.2466, 0.4999, 0.3666], ["Si", 0.7559, 0.0042, 0.3614], ["Si", 0.7509, 0.4975, 0.3635], ["Ge", 0.0049, 0.257, 0.3641], ["Ge", 0.9962, 0.7476, 0.3637], ["Ge", 0.4915, 0.2471, 0.3641], ["Ge", 0.4947, 0.7503, 0.3615], ["Ge", 0.1264, 0.1236, 0.3179], ["Ge", 0.3736, 0.3764, 0.3179], ["Ge", 0.1264, 0.6236, 0.3179], ["Ge", 0.3736, 0.8764, 0.3179], ["Ge", 0.6264, 0.1236, 0.3179], ["Ge", 0.8736, 0.3764, 0.3179], ["Ge", 0.6264, 0.6236, 0.3179], ["Ge", 0.8736, 0.8764, 0.3179], ["Ge", 0.0014, 0.9986, 0.2715], ["Ge", 0.2486, 0.2514, 0.2715], ["Ge", 0.0014, 0.4986, 0.2715], ["Ge", 0.2486, 0.7514, 0.2715], ["Ge", 0.5014, 0.9986, 0.2715], ["Ge", 0.7486, 0.2514, 0.2715], ["Ge", 0.5014, 0.4986, 0.2715], ["Ge", 0.7486, 0.7514, 0.2715], ["Ge", 0.3736, 0.1236, 0.2261], ["Ge", 0.3736, 0.6236, 0.2261], ["Ge", 0.8736, 0.1236, 0.2261], ["Ge", 0.8736, 0.6236, 0.2261], ["Si", 0.1264, 0.3764, 0.2261], ["Si", 0.1264, 0.8764, 0.2261], ["Si", 0.6264, 0.3764, 0.2261], ["Si", 0.6264, 0.8764, 0.2261], ["Si", 0.2486, 0.9986, 0.1817], ["Si", 0.2486, 0.4986, 0.1817], ["Si", 0.7486, 0.9986, 0.1817], ["Si", 0.7486, 0.4986, 0.1817], ["Ge", 0.0014, 0.2514, 0.1817], ["Ge", 0.0014, 0.7514, 0.1817], ["Ge", 0.5014, 0.2514, 0.1817], ["Ge", 0.5014, 0.7514, 0.1817], ["Ge", 0.1264, 0.1236, 0.1363], ["Ge", 0.3736, 0.3764, 0.1363], ["Ge", 0.1264, 0.6236, 0.1363], ["Ge", 0.3736, 0.8764, 0.1363], ["Ge", 0.6264, 0.1236, 0.1363], ["Ge", 0.8736, 0.3764, 0.1363], ["Ge", 0.6264, 0.6236, 0.1363], ["Ge", 0.8736, 0.8764, 0.1363], ["Ge", 0.0056, 0.9974, 0.0889], ["Ge", 0.2541, 0.2465, 0.0887], ["Ge", 0.006, 0.4979, 0.0886], ["Ge", 0.2477, 0.7489, 0.0875], ["Ge", 0.5054, 0.9971, 0.0891], ["Ge", 0.7495, 0.247, 0.0895], ["Ge", 0.4942, 0.5045, 0.0899], ["Ge", 0.755, 0.7415, 0.0912], ["Ge", 0.378, 0.1189, 0.041], ["Ge", 0.3644, 0.6161, 0.0391], ["Ge", 0.8699, 0.1111, 0.043], ["Ge", 0.8806, 0.6235, 0.0421], ["Si", 0.1359, 0.3755, 0.0432], ["Si", 0.136, 0.8838, 0.0412], ["Si", 0.6249, 0.3828, 0.0485], ["Si", 0.6295, 0.8605, 0.048], ["Si", 0.2814, 0.9779, 0.9934], ["Si", 0.2681, 0.4668, 0.991], ["Si", 0.7728, 0.9502, 0.0047], ["Si", 0.7653, 0.4772, 0.0048], ["Ge", 0.9874, 0.2627, 0.0049], ["Ge", 0.9983, 0.7682, 0.9983], ["Ge", 0.4899, 0.2767, 0.0025], ["Ge", 0.4873, 0.7599, 0.9999], ["Y", 0.5036, 0.7314, 0.6857], ["O", 0.2659, 0.6488, 0.8619], ["O", 0.6097, 0.3655, 0.5834], ["Hf", 0.8481, 0.3799, 0.9235], ["O", 0.9632, 0.0278, 0.6414], ["O", 0.7158, 0.8665, 0.5698], ["O", 0.6605, 0.7619, 0.6432], ["O", 0.5249, 0.9206, 0.4974], ["O", 0.3978, 0.7723, 0.7478], ["Y", 0.2499, 0.2256, 0.6012], ["O", 0.5827, 0.4255, 0.7649], ["O", 0.7912, 0.2582, 0.6295], ["Y", 0.9391, 0.4786, 0.8299], ["Y", 0.1654, 0.358, 0.7197], ["Y", 0.5916, 0.5325, 0.613], ["Hf", 0.061, 0.8628, 0.6405], ["O", 0.2933, 0.2368, 0.8863], ["O", 0.4102, 0.6697, 0.5298], ["O", 0.3685, 0.0866, 0.817], ["Hf", 0.2332, 0.5491, 0.6374], ["Hf", 0.0745, 0.8373, 0.8205], ["O", 0.5548, 0.2488, 0.95], ["Y", 0.2795, 0.491, 0.5292], ["O", 0.3205, 0.4584, 0.7682], ["O", 0.9461, 0.7376, 0.6549], ["O", 0.1582, 0.8981, 0.8681], ["O", 0.2185, 0.8268, 0.512], ["O", 0.107, 0.1018, 0.5706], ["O", 0.8551, 0.1637, 0.548], ["O", 0.8644, 0.3692, 0.9966], ["O", 0.6523, 0.9043, 0.7914], ["O", 0.1805, 0.7249, 0.6785], ["O", 0.434, 0.4448, 0.4915], ["Hf", 0.1126, 0.6186, 0.9], ["O", 0.3287, 0.9985, 0.7198], ["O", 0.1318, 0.0996, 0.4762], ["O", 0.3741, 0.371, 0.9785], ["O", 0.8789, 0.8701, 0.9842], ["O", 0.6021, 0.6451, 0.4692], ["Hf", 0.0952, 0.9398, 0.5426], ["O", 0.7426, 0.3349, 0.492], ["O", 0.1484, 0.6035, 0.4783], ["O", 0.4956, 0.1008, 0.8907], ["O", 0.3816, 0.8757, 0.987], ["O", 0.1551, 0.7182, 0.7712], ["O", 0.3506, 0.2352, 0.7272], ["O", 0.1783, 0.9445, 0.7801], ["Hf", 0.5787, 0.7611, 0.5282], ["O", 0.7894, 0.2134, 0.9127], ["Y", 0.75, 0.0098, 0.5237], ["Hf", 0.2704, 0.1028, 0.7663], ["O", 0.9777, 0.8554, 0.5784], ["Hf", 0.0202, 0.1086, 0.6995], ["O", 0.958, 0.4744, 0.5118], ["O", 0.2025, 0.8856, 0.5972], ["O", 0.2109, 0.5, 0.9439], ["O", 0.9824, 0.492, 0.9067], ["O", 0.6274, 0.079, 0.5773], ["Y", 0.5765, 0.0897, 0.8159], ["O", 0.2791, 0.4155, 0.5964], ["O", 0.4728, 0.915, 0.6647], ["O", 0.0703, 0.4928, 0.7659], ["Y", 0.1284, 0.3253, 0.8975], ["Y", 0.8678, 0.1318, 0.8457], ["O", 0.973, 0.2924, 0.8556], ["O", 0.5657, 0.279, 0.6839], ["Hf", 0.4645, 0.0899, 0.6896], ["O", 0.5156, 0.7091, 0.9481], ["O", 0.7418, 0.8125, 0.4934], ["Hf", 0.6109, 0.2169, 0.6174], ["Y", 0.0046, 0.6403, 0.7159], ["Hf", 0.2347, 0.8397, 0.7296], ["Y", 0.8199, 0.3813, 0.5511], ["O", 0.5625, 0.5283, 0.6878], ["O", 0.7127, 0.0315, 0.8665], ["O", 0.7656, 0.4313, 0.869], ["O", 0.9885, 0.3391, 0.5982], ["O", 0.7603, 0.1562, 0.7903], ["O", 0.6472, 0.1095, 0.4688], ["O", 0.1436, 0.4648, 0.8494], ["Hf", 0.6984, 0.5519, 0.7371], ["O", 0.6299, 0.7114, 0.7417], ["O", 0.3933, 0.6508, 0.6282], ["O", 0.1141, 0.1824, 0.7516], ["O", 0.1042, 0.9417, 0.698], ["O", 0.6846, 0.9933, 0.9669], ["O", 0.249, 0.0312, 0.9475], ["Hf", 0.9043, 0.4028, 0.6535], ["O", 0.8632, 0.0263, 0.7238], ["O", 0.2414, 0.2927, 0.5172], ["O", 0.0226, 0.6731, 0.8458], ["O", 0.4235, 0.1677, 0.6285], ["Hf", 0.8198, 0.9081, 0.7687], ["O", 0.9313, 0.9493, 0.8166], ["Y", 0.8188, 0.7197, 0.5998], ["O", 0.559, 0.63, 0.8267], ["Hf", 0.4559, 0.2891, 0.8939], ["O", 0.6406, 0.0685, 0.6622], ["O", 0.1984, 0.6292, 0.58], ["O", 0.9559, 0.9594, 0.4989], ["Hf", 0.5259, 0.7805, 0.795], ["O", 0.0745, 0.4835, 0.6686], ["O", 0.4461, 0.8425, 0.8487], ["Hf", 0.6558, 0.102, 0.9199], ["Y", 0.449, 0.6606, 0.8866], ["O", 0.5629, 0.2806, 0.8411], ["O", 0.8046, 0.5107, 0.6135], ["O", 0.7326, 0.4941, 0.9545], ["Hf", 0.9536, 0.1659, 0.5987], ["O", 0.6632, 0.6351, 0.5615], ["O", 0.8934, 0.7581, 0.7554], ["O", 0.9191, 0.2656, 0.6997], ["O", 0.7725, 0.5195, 0.7938], ["Hf", 0.6039, 0.9282, 0.6177], ["Hf", 0.2127, 0.5592, 0.8018], ["Hf", 0.6218, 0.4528, 0.832], ["O", 0.5577, 0.1013, 0.7441], ["Hf", 0.3243, 0.759, 0.5763], ["O", 0.4826, 0.8468, 0.5787], ["Hf", 0.4551, 0.3898, 0.7194], ["Y", 0.73, 0.1769, 0.72], ["O", 0.0613, 0.7208, 0.9489], ["Y", 0.3233, 0.9998, 0.8802], ["O", 0.8436, 0.518, 0.7022], ["O", 0.49, 0.4642, 0.8817], ["O", 0.3174, 0.4505, 0.6833], ["O", 0.1336, 0.2077, 0.66], ["O", 0.0079, 0.2663, 0.9482]]}, "definitions": "The barrier for holes is the channel's valence edge less the insulator's, and that for electrons is the insulator's conduction edge less the channel's. By our own rule, the glass's valence edge passes over one filled level for every 20 anions, which in oxides usually puts it 0.2 to 0.7 eV under the highest, and with nitrogen can put it further. Its conduction edge passes over up to as many empty levels that are spread over fewer than ten atoms.", "run_times": ["r²SCAN and HSE06 on the channel's crystal in our DFT code (8 atoms): 227 s on 16 vCPUs (AMD EPYC).", "melt, quench and vibrations of the glass with PET-MAD, 6 runs (98 atoms): 840 to 2,574 s each on 4 vCPUs (AMD EPYC, Intel Xeon).", "r²SCAN relaxation of the glass in our DFT code, 6 runs (98 atoms): 110 to 1,325 s each on 16 vCPUs (AMD EPYC, Intel Xeon).", "levels of the glass in our DFT code, once with HSE06 and twice with dielectric-dependent PBE0, 6 runs (98 atoms): 412 to 1,794 s each on 16 vCPUs (AMD EPYC, Intel Xeon).", "melt and quench of the insulator on the channel with PET-MAD, 10 runs (216 atoms): 558 to 993 s each on 16 vCPUs (AMD EPYC, Intel Xeon).", "r²SCAN relaxation of the stack in our DFT code, 10 runs (216 atoms): 238 to 813 s each on 16 vCPUs (AMD EPYC, Intel Xeon)."]}